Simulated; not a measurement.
{"material": "amorphous Sn₃₈Ga₃₂In₃₀ oxide", "family": "amorphous oxide semiconductors", "design": {"base": "Sn", "second": "In", "second_percent": 30, "third": "Ga", "third_percent": 32, "fourth": null, "fourth_percent": 0}, "nominal_atomic_percent": {"Ga": 11.9, "In": 11.15, "O": 62.83, "Sn": 14.13}, "method": "One cell of this glass, which learned potentials quenched from the melt and DFT then relaxed. One cell's values scatter about the glass's. Springs kept the hot anions from pairing. So fast a quench leaves more disorder than a real glass has, and the composition may really crystallise or unmix. VASP then calculated the cells in r²SCAN+rVV10 at one k-point, without spin. A cell counts as relaxed if no force is over 0.15 eV/Å. A learned potential proposes how the ions follow a strain or a field, and directions in which it slides are pinned. That can leave one cell's modulus a fifth too high. The moduli are Voigt's averages, an upper bound. Neighbours are counted within 1.32 times the cation's usual distance to its three nearest anions, and their means are over the cations. The mean bond length averages each kind of bond's median. The formation energy is from the elements' crystals and molecules, whose runs had their own cutoff and k-meshes, with no correction. The electrons' responses are plain r²SCAN's. ε∞ is from our DFT code, by perturbation theory on a 3×3×3 mesh, with the cells as VASP had relaxed them. The ions' part of κ is VASP's, with Born charges from a finite field at one k-point. The spectrum is VASP's, of independent electrons on a 3×3×3 mesh, with the empty bands raised by HSE06's shift. Tauc's line is fitted where α is 30,000 to 200,000 per cm, and no gap is given where it ends well below the cells' lowest transitions. The index is at 633 nm, from our DFT code's ε∞, with that spectrum's dispersion.", "check_against_measurements": {"summary": "Against measurements on dense films and bulk glasses of oxides and oxynitrides, this method's mean error, and its root-mean-square error in a change, were: density 1% low and 5% (45 cases); Young's modulus 18% low and 21% (29 cases); index 1% high and 3% (34 cases); dielectric constant κ 3% low and 37% (76 cases); Tauc gap 13% low and 23% (31 cases, and 1 with no value). Over amorphous materials of all sorts, they were 1% high and 2% for 50 bond lengths, and 1% high and 13% for 53 coordination numbers. No formation energy or thermal conductivity was compared. Those cases had ε∞ from VASP's finite field at one k-point, so the index and κ with our DFT code's ε∞ haven't been compared with measurements.", "properties": {"density": {"bar": "met", "least_change_taken_as_resolved": "12%"}, "Young's modulus": {"bar": "missed, with an error in a change of 21% (23% among films), against a bar of 11% and 64% for predicting no change", "least_change_taken_as_resolved": "26%"}, "refractive index": {"bar": "missed, with an error in a change of 4.1% among films, against a bar of 3.5% and 19% for predicting no change", "least_change_taken_as_resolved": "7%"}, "dielectric constant κ": {"bar": "missed, with an error in a change of 37% (45% among films), against a bar of 15% and 90% for predicting no change", "least_change_taken_as_resolved": "57%"}, "mean bond length": {"bar": "missed, with an error in a change of 2.7% among films, against a bar of 2% and 22% for predicting no change", "least_change_taken_as_resolved": "4%"}, "mean coordination number": {"bar": "missed, with an error in a change of 13% (15% among films), against a bar of 10% and 69% for predicting no change", "least_change_taken_as_resolved": "17%"}}}, "atoms_in_the_cell": {"Ga": 11, "In": 11, "O": 61, "Sn": 14}, "density_g_per_cm3": 6.087, "youngs_modulus_gpa": 102.776, "mean_coordination": 5.222, "mean_bond_length_angstrom": 2.037, "formation_energy_ev_per_atom": -1.833, "static_dielectric_constant": 11.97, "refractive_index": 2.049, "bulk_modulus_gpa": 102.329, "shear_modulus_gpa": 38.562, "electronic_dielectric_constant": 4.01, "hse06_gap_between_levels_at_gamma_ev": 2.567, "failures": [], "structure_from_the_learned_potential": {"cubic_cell_side_angstrom": 10.857, "positions_angstrom": {"Ga": [[6.898, 10.04, 6.6], [3.855, 3.176, 4.468], [9.079, 9.099, 0.766], [5.639, 1.258, 8.935], [10.158, 4.23, 1.433], [0.079, 0.087, 8.054], [6.308, 4.34, 4.976], [1.894, 6.135, 0.698], [3.838, 7.0, 6.665], [2.586, 1.8, 7.222], [10.215, 0.198, 4.519]], "In": [[7.248, 4.459, 10.187], [4.78, 3.987, 7.641], [6.896, 9.048, 9.601], [7.298, 6.644, 2.376], [1.097, 5.159, 7.376], [7.711, 10.195, 3.392], [5.362, 2.15, 1.498], [0.142, 8.002, 3.254], [1.028, 10.476, 0.378], [9.726, 8.162, 6.271], [0.106, 2.856, 9.5]], "O": [[8.661, 8.04, 10.184], [9.405, 9.344, 4.387], [3.702, 5.924, 1.218], [6.332, 9.853, 4.847], [2.398, 4.322, 3.931], [1.367, 1.928, 2.901], [7.449, 4.955, 3.646], [5.269, 4.706, 9.487], [5.78, 7.364, 8.827], [3.868, 3.238, 0.709], [5.183, 0.652, 10.675], [6.749, 0.762, 2.196], [4.154, 2.039, 8.165], [1.337, 1.547, 10.481], [7.794, 8.647, 1.999], [2.726, 0.427, 1.447], [0.5, 7.116, 10.699], [10.148, 3.868, 3.227], [0.076, 7.161, 8.022], [0.72, 7.816, 5.284], [2.629, 8.282, 7.447], [0.058, 4.673, 5.635], [9.308, 0.684, 2.875], [5.197, 3.02, 5.762], [7.124, 2.852, 0.614], [4.889, 4.544, 3.673], [9.081, 5.288, 0.415], [6.987, 2.511, 8.391], [5.384, 7.201, 3.203], [2.622, 9.261, 10.575], [8.498, 6.548, 5.904], [1.108, 4.343, 0.831], [3.503, 10.112, 5.231], [5.402, 8.525, 0.188], [2.479, 2.075, 5.351], [6.153, 10.486, 8.239], [9.821, 1.535, 8.309], [1.501, 3.103, 7.876], [9.881, 2.587, 0.546], [10.701, 9.317, 1.582], [4.132, 9.726, 2.756], [5.843, 5.42, 6.458], [9.468, 6.581, 3.167], [6.493, 5.966, 0.614], [5.38, 7.994, 6.338], [7.908, 8.654, 7.417], [0.268, 9.705, 9.398], [8.097, 3.723, 5.775], [10.653, 4.757, 8.964], [8.446, 10.654, 10.808], [10.394, 1.818, 5.399], [1.748, 6.858, 2.468], [1.129, 10.342, 4.15], [3.156, 5.376, 7.127], [10.641, 10.011, 6.534], [8.086, 5.7, 8.647], [4.228, 1.791, 3.28], [1.871, 0.15, 7.47], [2.86, 6.568, 9.802], [3.322, 7.271, 4.845], [8.059, 0.493, 6.033]], "Sn": [[1.612, 8.085, 9.21], [3.55, 6.007, 3.232], [9.729, 6.401, 9.654], [9.206, 5.138, 4.594], [4.84, 6.482, 10.456], [6.978, 6.794, 7.288], [2.152, 2.567, 1.172], [4.205, 9.973, 0.731], [2.855, 0.389, 3.562], [8.402, 1.388, 1.186], [0.792, 3.134, 4.467], [8.448, 2.167, 6.921], [1.75, 9.441, 5.992], [4.803, 8.664, 4.422]]}}, "structure_relaxed_by_dft": {"cubic_cell_side_angstrom": 10.839, "positions_angstrom": {"Ga": [[6.873, 10.01, 6.581], [3.849, 3.163, 4.457], [9.072, 9.079, 0.754], [5.641, 1.258, 8.922], [10.138, 4.235, 1.443], [0.074, 0.093, 8.047], [6.303, 4.334, 4.953], [1.89, 6.128, 0.704], [3.863, 6.996, 6.671], [2.582, 1.787, 7.218], [10.176, 0.184, 4.563]], "In": [[7.235, 4.434, 10.151], [4.762, 3.981, 7.62], [6.866, 9.02, 9.582], [7.293, 6.625, 2.346], [1.102, 5.173, 7.363], [7.701, 10.168, 3.375], [5.362, 2.161, 1.505], [0.147, 7.999, 3.261], [1.011, 10.477, 0.381], [9.712, 8.148, 6.27], [0.11, 2.869, 9.491]], "O": [[8.634, 8.026, 10.153], [9.371, 9.295, 4.383], [3.706, 5.919, 1.222], [6.3, 9.89, 4.82], [2.391, 4.32, 3.935], [1.359, 1.928, 2.906], [7.446, 4.938, 3.614], [5.253, 4.688, 9.463], [5.74, 7.344, 8.787], [3.862, 3.244, 0.711], [5.173, 0.655, 10.663], [6.732, 0.755, 2.193], [4.15, 2.031, 8.157], [1.353, 1.556, 10.45], [7.774, 8.628, 1.983], [2.714, 0.431, 1.449], [0.483, 7.104, 10.686], [10.128, 3.844, 3.236], [0.068, 7.167, 8.008], [0.728, 7.786, 5.294], [2.632, 8.265, 7.45], [0.059, 4.675, 5.629], [9.297, 0.701, 2.903], [5.194, 3.005, 5.754], [7.124, 2.848, 0.617], [4.891, 4.521, 3.638], [9.059, 5.278, 0.406], [6.993, 2.516, 8.375], [5.398, 7.181, 3.213], [2.61, 9.246, 10.568], [8.478, 6.542, 5.873], [1.109, 4.342, 0.836], [3.497, 10.094, 5.221], [5.377, 8.504, 0.182], [2.469, 2.051, 5.34], [6.131, 10.462, 8.224], [9.801, 1.546, 8.306], [1.499, 3.109, 7.853], [9.88, 2.579, 0.557], [10.692, 9.296, 1.585], [4.096, 9.682, 2.745], [5.807, 5.431, 6.422], [9.48, 6.551, 3.131], [6.487, 5.952, 0.587], [5.406, 8.017, 6.319], [7.904, 8.637, 7.411], [0.256, 9.69, 9.393], [8.079, 3.727, 5.761], [10.618, 4.754, 8.928], [8.456, 10.654, 10.791], [10.368, 1.826, 5.431], [1.756, 6.861, 2.476], [1.116, 10.314, 4.146], [3.157, 5.364, 7.107], [10.619, 10.008, 6.511], [8.065, 5.689, 8.615], [4.221, 1.772, 3.274], [1.877, 0.129, 7.472], [2.839, 6.549, 9.783], [3.334, 7.261, 4.848], [8.071, 0.475, 6.035]], "Sn": [[1.603, 8.078, 9.207], [3.551, 5.996, 3.234], [9.704, 6.391, 9.631], [9.197, 5.135, 4.576], [4.825, 6.458, 10.431], [6.97, 6.781, 7.263], [2.149, 2.567, 1.178], [4.195, 9.962, 0.732], [2.835, 0.384, 3.563], [8.401, 1.387, 1.202], [0.79, 3.127, 4.479], [8.456, 2.169, 6.895], [1.754, 9.415, 5.988], [4.803, 8.657, 4.406]]}}, "run_times": ["melt and quench on the learned potential PET-MAD-S 1.6, 6 runs (97 to 102 atoms): 6,411 to 10,142 s each on 4 vCPUs (AMD EPYC).", "r²SCAN response to a field in our DFT code, 4 runs (97 to 102 atoms): 24 to 35 s each on one H100."]}